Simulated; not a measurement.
{"formula": "FeO", "space_group": "C2/m", "property": "a calculation that gave no result", "of": {"calculation": "spin-polarised G₀W₀", "settings": {"start": "r²SCAN"}}, "method": {"name": "spin-polarised G₀W₀, for the crystal as relaxed in r²SCAN+U (U = 2.5 eV on Fe)", "program": "VASP 6.6.1"}, "notes": ["The remaining notes are on the crystal's structure and ground state.", "The crystal's structure is within 0.1 Å of space group Immm.", "A real form can lie above another if it is made at high pressure or temperature. DFT can also misrank two forms, as r²SCAN puts rutile above anatase, and hcp Co above bcc.", "In our tests on oxides, the gap in r²SCAN with a U missed measured ones by 0.5 eV on average, and was about as often too wide as too narrow.", "r²SCAN+U can choose the wrong magnetic order, or give one to a crystal that really has none.", "With a U, an order of the d orbitals can distort a crystal far more than it really does."], "caution": "The crystal's structure or ground state is in some doubt; see the notes after the results.", "structure": {"cell": {"a": 5.33, "b": 3.096, "c": 2.956, "beta": 123.14}, "sites": [["Fe", "2a", 0, 0, 0], ["O", "2d", 0, 0.5, 0.5]], "relaxed_in": "r²SCAN+U (U = 2.5 eV on Fe)", "starting_structure": "a measured one from the Crystallography Open Database"}, "ground_state": {"method": "r²SCAN+U", "program": "our DFT code", "energy_above_hull_meV_per_atom": 31, "magnetic_order": "antiferromagnetic", "kind_of_order_is_decided_in_this_method": false}, "notes_on_the_results": {"notes": ["In VASP the d electrons didn't stay in the orbitals that they fill in the ground state.", "The remaining notes are on the crystal's structure and ground state.", "The crystal's relaxation began in space group R-3m with 2 atoms in the primitive cell, and didn't keep that symmetry.", "Another structure of this formula, one from the Materials Project in space group C2/c, lies 14 meV per atom below the crystal.", "The lowest calculated mixture of competing phases rests on the fitted energy of Fe, with which that metal's compounds are usually off by 0.1 eV for each of its atoms, and seldom by over 0.3. Alloys and other metal-rich compounds of Fe are left out in r²SCAN+U, and one of them might lower the mixture.", "The magnetic order is undecided, since a last start reached a state below the one that is given, and no other orders were tried there.", "The magnetic order is in doubt, since the runs that ranked the orders may have filled the orbitals differently.", "Relaxed from bonds that are long and short in turn from ion to ion, which the starting structure's symmetry forbids, the crystal reaches a state with opposed spins that lies 23 meV per Fe below the state that is given, with a gap of about 1.6 eV. That shifts atoms by up to 0.15 Å, and the gain includes any tilts or other moves that come with it. So it would distort, and the values are the undistorted crystal's."]}, "run_times": {"this_calculation": ["VASP, G₀W₀@r²SCAN quasiparticle energies with ground states in r²SCAN+U and r²SCAN, 2 runs (4 atoms, 112 bands, 100 eV screening cutoff, spin-polarised): 98 s (15 k-points) and 2.2 min (24 k-points) on 16 vCPUs (Intel Xeon)."]}}